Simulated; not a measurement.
{"formula": "CaMnO2", "space_group": "Pmmn", "property": "lattice thermal conductivity", "of": {"temperature_K": 300}, "method": {"name": "the phonons' Boltzmann equation with three-phonon, four-phonon and isotope scattering but none by spins, and wave-like tunnelling between branches, on forces from r²SCAN+U", "program": "The DFT code, phono3py 4.13 and FourPhonon 1.3, with our own scripts for the force constants", "known_error": "In our test of r²SCAN near 300 K on 7 crystals with such strongly damped phonons, it was typically a factor of 1.4 from the measured value, and mostly too low. None of those was a metal or a magnet, or held hydrogen."}, "notes": ["The crystal is taken as perfectly ordered, and any mixing of its elements on one kind of site, as in a solid solution, would usually lower the conductivity, and greatly if their masses differ widely.", "The conductivity is a mean over directions, for the perfect lattice as it is at 0 K, whether or not that survives to this temperature.", "The force constants were fitted to the forces in 68 randomly displaced supercells, with Born charges found by perturbation theory with PBEsol+U, on the crystal as relaxed in that, with a U of 3.9 eV on Mn.", "The strongest bonds set the cubic forces' share, which says little of a loosely held atom.", "The carriers' medians are weighted by the heat that each mode carries, and that of the free path needn't be the product of the other two. These medians follow whichever modes still carry the heat, so more scattering can raise them.", "Branches are counted from the lowest at each wavevector.", "The phonons' mesh has 1,155 wavevectors, and a listed mode's share of the heat is that of all its equivalent wavevectors together. The modes nearest Γ also stand for the longer waves that the mesh misses, so their shares, and those of the lowest frequencies, depend on the mesh. The four-phonon rates are sampled at random, so the lifetime and share of a mode that is scattered mostly that way can be far off.", "Tunnelling between branches is in the conductivity, and is left out of the shares of the heat and of the medians.", "An element's sites are numbered in the order in which the structure lists them.", "The heat capacity and the diffusivity too are the vibrations' alone.", "Wavevectors q are in the reciprocal axes of the conventional cell.", "The remaining notes are on the crystal's structure and ground state.", "In our tests on oxides of divalent Mn or Ni, the gap in r²SCAN with a U was mostly too narrow, by up to 1.8 eV.", "r²SCAN+U can choose the wrong magnetic order, or give one to a crystal that really has none."], "caution": "Some of these results are doubtful; see the notes after them.", "values": {"conductivity_W_per_m_K": 4.7, "conductivity_by_axis_W_per_m_K": {"a": 5.7, "b": 4.5, "c": 3.9}, "isotopically_pure_conductivity_W_per_m_K": 4.7, "conductivity_in_100_nm_grains_W_per_m_K": 3.3, "conductivity_by_axis_within_one_100_nm_grain_W_per_m_K": {"a": 4.0, "b": 3.1, "c": 2.7}, "frequency_below_which_heat_is_carried_in_100_nm_grains_cm-1": {"50%": 114, "90%": 346}, "percent_of_heat_by_the_lowest_three_branches_in_100_nm_grains": 55, "lattice_thermal_diffusivity_mm2_per_s": 1.6, "isochoric_heat_capacity_MJ_per_m3_K": 2.86, "heat_carriers": {"median_free_path_nm": 23, "median_speed_km_per_s": 3.9, "median_lifetime_ps": 5.3, "percent_of_heat_capacity_that_carries_half_the_heat": 0.37}, "frequency_below_which_heat_is_carried_cm-1": {"50%": 69, "90%": 292}, "percent_of_heat_by_frequency_cm-1": {"0 to 50": 27, "50 to 100": 36, "100 to 150": 10, "150 to 200": 9, "200 to 250": 6, "250 to 300": 4, "300 to 350": 3, "350 to 400": 2, "over 400": 4}, "percent_of_heat_by_branch": {"1": 11, "2": 40, "3": 19, "4": 2, "5": 2, "6": 2, "7 to 24": 25}, "modes_that_carry_the_most_heat": [{"branch": 2, "at": "q = (1/15, 0, 0)", "equivalent_wavevectors": 2, "frequency_cm-1": 28, "speed_km_per_s": 4.1, "lifetime_ps": 110, "percent_of_heat": 6.1}, {"branch": 2, "at": "q = (1/15, 0, 1/7)", "equivalent_wavevectors": 4, "frequency_cm-1": 43, "speed_km_per_s": 4.2, "lifetime_ps": 59, "percent_of_heat": 5.7}, {"branch": 2, "at": "q = (0, 1/11, 0)", "equivalent_wavevectors": 2, "frequency_cm-1": 28, "speed_km_per_s": 4.3, "lifetime_ps": 100, "percent_of_heat": 5.6}, {"branch": 2, "at": "q = (1/15, 1/11, 1/7)", "equivalent_wavevectors": 8, "frequency_cm-1": 51, "speed_km_per_s": 4.2, "lifetime_ps": 31, "percent_of_heat": 5.3}, {"branch": 3, "at": "q = (0, 0, 1/7)", "equivalent_wavevectors": 2, "frequency_cm-1": 56, "speed_km_per_s": 7.4, "lifetime_ps": 19, "percent_of_heat": 3.7}, {"branch": 3, "at": "q = (1/15, 0, 0)", "equivalent_wavevectors": 2, "frequency_cm-1": 52, "speed_km_per_s": 7.3, "lifetime_ps": 18, "percent_of_heat": 3.0}, {"branch": 3, "at": "q = (0, 1/11, 1/7)", "equivalent_wavevectors": 4, "frequency_cm-1": 72, "speed_km_per_s": 7.1, "lifetime_ps": 8.6, "percent_of_heat": 2.4}, {"branch": 1, "at": "q = (0, 1/11, 0)", "equivalent_wavevectors": 2, "frequency_cm-1": 27, "speed_km_per_s": 4.1, "lifetime_ps": 47, "percent_of_heat": 2.4}], "heat_capacity_weighted_anharmonic_linewidth_percent_of_frequency": 6.1, "cubic_forces_at_classical_thermal_displacements_percent_of_harmonic": 16, "four_phonon_percent_of_heat_carrying_phonons_scattering": 18, "tunnelling_percent_of_conductivity": 10}, "structure": {"origin_choice": 2, "cell": {"a": 3.247, "b": 4.674, "c": 6.484}, "sites": [["Ca", "2a", 0.25, 0.25, 0.1342], ["Mn", "2a", 0.25, 0.25, 0.6211], ["O", "2b", 0.25, 0.75, 0.1346], ["O", "2b", 0.25, 0.75, 0.6089]], "relaxed_in": "r²SCAN+U (U = 1.7 eV on Mn)", "starting_structure": "a calculated one from the Materials Project"}, "ground_state": {"method": "r²SCAN+U", "program": "dft", "energy_above_hull_meV_per_atom": 19, "magnetic_order": "antiferromagnetic"}, "notes_on_the_results": {"notes": ["The forces are those of the antiferromagnetic state that was calculated, at 0 K. Its spins then have less symmetry than the crystal, so the fit averages the force constants over their domains, and misses the harmonic forces by 2.7%. Heat that the spins carry is left out, and so is their scattering of phonons. That scattering would lower the lattice's part, above all where the spins are disordered. In our test at 300 K, MnF₂, MnO and MnTe, and NiO and Fe₂O₃ with a U, came out at 0.7 to 1.4 times their measured conductivities, but Cr₂O₃ at 3.4 times.", "The conductivity would be 24% higher without four-phonon scattering, and 1% lower in the relaxation-time approximation.", "Our own correction for the longest sound waves, which phono3py's mesh samples poorly, gives 15% of the conductivity.", "The grains' walls are taken to scatter every phonon. The conductivity in grains includes 0.49 W/(m K) of tunnelling, which was calculated again with the walls' scattering added to the modes' widths. The values by axis within one grain include tunnelling.", "Tunnelling isn't calculated again for the mean values without four-phonon scattering and with one isotope of each element, but is held at 0.49 W/(m K).", "By the fitted force constants, the lowest optical mode at Γ is 111 cm⁻¹, moving the atoms mostly along b, with 55% of its kinetic energy on O (51% on O2) and 42% on Mn; and the lowest mode of the waves that double the cell, at q = (0, 0, 1/2), is 81 cm⁻¹, moving the atoms mostly along a, with 80% of its kinetic energy on Mn, 10% on Ca and 10% on O (10% on O2). A mode can be low because its atoms are heavy, so these shares needn't show which atom is held most loosely.", "At 300 K its phonons are strongly damped. Heat then also shifts their frequencies, which is left out, and can change the value by a third or more.", "A separate calculation of its harmonic spectrum, by frozen waves, found no imaginary mode at its own wavevectors."]}, "run_times": {"this_property": ["Drawing of randomly displaced supercells: 2 s on 4 vCPUs (AMD EPYC).", "r²SCAN+U single point, 70 runs (spin-polarised): from 10 s (48 atoms, 6 k-points) to 43 s (80 atoms, 9 k-points) on 16 vCPUs, summing to 25 min.", "r²SCAN+U single point, 2 runs (48 atoms, 4 k-points, spin-polarised): 24 to 25 s each on 4 vCPUs (Intel Xeon).", "PBEsol+U single point (16 atoms, 48 k-points, spin-polarised): 16 s on 4 vCPUs (Intel Xeon).", "PBEsol+U single point (16 atoms, 192 k-points, spin-polarised): 25 s on 16 vCPUs (Intel Xeon).", "PBEsol+U relaxation (16 atoms, 48 k-points, spin-polarised, 5 steps): 8 s on 16 vCPUs (AMD EPYC).", "PBEsol+U single point with band energies, 2 runs (16 atoms, 192 k-points, spin-polarised): 13 s (bands at 10 k-points) and 26 s (bands at 119 k-points) on 16 vCPUs.", "PBEsol+U DFPT permittivity and Born charges with their ground state (16 atoms, 90 k-points, further k-points of its own for the field's response, spin-polarised): 33 s on 16 vCPUs (AMD EPYC).", "phono3py and FourPhonon, phonon Boltzmann transport with three-phonon scattering and randomly sampled four-phonon processes, after a fit of force constants to given forces (8 atoms, 1,155 three-phonon q-points): 2.5 min on 16 vCPUs (Intel Xeon).", "Together these used 7.8 vCPU-hours."]}}